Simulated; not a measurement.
{"material": "amorphous Sn₂Ta₂O₉ on GaN", "family": "amorphous insulators on GaN and silicon carbide", "design": {"channel": "GaN", "host": "Ta", "guest": "Sn", "share": 0.5, "nitrogen": 0}, "what": "one periodic stack of amorphous Sn₂Ta₂O₉ and GaN(0001), with two interfaces", "formula": "Ga120Sn16Ta16H18N120O81", "method": "Quenched from the melt with the learned potential PET-MAD, and partly relaxed in r²SCAN with the channel's inner planes held. The barriers use this stack's line-up, HSE06 edges for the channel, and dielectric-dependent PBE0 edges for the vibrating glass. The channel is two mirrored halves, whose backs are capped with hydrogen and face each other across a gap.", "check_against_measurements": {"summary": "Barriers for holes were compared with 18 photoemission values from three groups, mostly of simple oxides on GaN. A change of insulator within one group's values was 0.63 eV off, against 1.03 eV for predicting no change, but among the metal oxides alone it was hardly better than predicting no change. Barriers for electrons failed the same check (1.6 eV off, no better than no change), and oxynitrides, the interface's own dipole and the other properties are unchecked.", "properties": {"barrier for holes": {"bar": "missed, with an error in a change of 0.63 eV, where 0.5 was allowed and predicting no change gives 1.03", "least_change_taken_as_resolved": "0.65 eV"}}, "failed": {"barrier for electrons": "an error in a change of 1.63 eV, against a bar of 0.50 and 1.60 for predicting no change"}}, "known_limit": "Against 12 measured cases on GaN and SiC, ten of this method's conduction edges were within about 0.8 eV, as often high as low. MgO's was about 3 eV too low, and that of an oxide of Al and Ti 1.5 eV too high. So a change in the barrier for electrons between insulators was no better than predicting none.", "caveats": ["By our own rule, a cell is partly crystallised if its cations' strongest Bragg peak is over half a perfect crystal's. Glassy ones have 0.15 to 0.4 of it, and some lie between.", "The hybrid's gaps of these glasses can miss those of real films by about 2 eV either way. Silica's is 9.9 eV against a measured 8.9 (Afanas'ev and Stesmans, 2000), and MgO's barriers on GaN are 2.3 eV for holes and 0.1 for electrons, against a measured 1.2 and 2.8 (Supardan and colleagues, 2019)."], "against_photoemission": "This very pair wasn't compared. In the check's Ta₂O₅ on GaN, the insulator's conduction edge over the channel's valence edge is 0.78 eV above one group's measured value, and the barrier for holes is 0.44 eV above one group's measured value. This design may miss by another amount.", "quench_ps": 13.8, "partly_crystallised": false, "strongest_bragg_peak_of_the_cations": 0.359, "barriers_ev": {"electrons": 0.742, "holes": 0.681}, "r2scan_gap_at_one_k_point_ev": 1.83, "largest_force_left_ev_angstrom": 0.052, "structure_from_learned_potential": {"lattice_angstrom": [[9.567, 5.524, 0.0], [-9.567, 5.524, 0.0], [0.0, 0.0, 46.676]], "sites_fractional": [["Ga", 0.003, 0.5032, 0.6011], ["Ga", 0.1657, 0.838, 0.6011], ["Ga", 0.0016, 0.9986, 0.6036], ["Ga", 0.1745, 0.336, 0.6031], ["Ga", 0.3344, 0.6686, 0.6018], ["Ga", 0.3394, 0.1723, 0.602], ["Ga", 0.5058, 0.5086, 0.6009], ["Ga", 0.6651, 0.8344, 0.6001], ["Ga", 0.499, 0.0005, 0.6013], ["Ga", 0.6763, 0.3369, 0.5973], ["Ga", 0.8352, 0.6679, 0.599], ["Ga", 0.8346, 0.1686, 0.5943], ["N", 0.1677, 0.6702, 0.5876], ["N", 0.3333, 0.0039, 0.5877], ["N", 0.1686, 0.1656, 0.5887], ["N", 0.336, 0.5029, 0.5873], ["N", 0.4988, 0.8356, 0.587], ["N", 0.5067, 0.3391, 0.5876], ["N", 0.6707, 0.6708, 0.5864], ["N", 0.8359, 0.0016, 0.5879], ["N", 0.6669, 0.165, 0.5854], ["N", 0.8397, 0.5037, 0.5856], ["N", 1.0, 0.8356, 0.5868], ["N", 0.0048, 0.3357, 0.5885], ["Ga", 0.1674, 0.6677, 0.5459], ["Ga", 0.333, 0.0006, 0.5458], ["Ga", 0.1668, 0.1661, 0.5465], ["Ga", 0.3337, 0.5007, 0.5458], ["Ga", 0.4991, 0.8333, 0.5456], ["Ga", 0.4999, 0.3341, 0.5455], ["Ga", 0.6667, 0.6665, 0.545], ["Ga", 0.8341, 0.9983, 0.5452], ["Ga", 0.6651, 0.1655, 0.544], ["Ga", 0.8349, 0.5011, 0.5445], ["Ga", 0.0005, 0.8341, 0.5454], ["Ga", 0.0029, 0.3356, 0.5453], ["N", 0.0, 0.5, 0.5318], ["N", 0.1667, 0.8333, 0.5318], ["N", 0.0, 0.0, 0.5318], ["N", 0.1667, 0.3333, 0.5318], ["N", 0.3333, 0.6667, 0.5318], ["N", 0.3333, 0.1667, 0.5318], ["N", 0.5, 0.5, 0.5318], ["N", 0.6667, 0.8333, 0.5318], ["N", 0.5, 0.0, 0.5318], ["N", 0.6667, 0.3333, 0.5318], ["N", 0.8333, 0.6667, 0.5318], ["N", 0.8333, 0.1667, 0.5318], ["Ga", 0.0, 0.5, 0.4898], ["Ga", 0.1667, 0.8333, 0.4898], ["Ga", 0.0, 0.0, 0.4898], ["Ga", 0.1667, 0.3333, 0.4898], ["Ga", 0.3333, 0.6667, 0.4898], ["Ga", 0.3333, 0.1667, 0.4898], ["Ga", 0.5, 0.5, 0.4898], ["Ga", 0.6667, 0.8333, 0.4898], ["Ga", 0.5, 0.0, 0.4898], ["Ga", 0.6667, 0.3333, 0.4898], ["Ga", 0.8333, 0.6667, 0.4898], ["Ga", 0.8333, 0.1667, 0.4898], ["N", 0.1667, 0.6667, 0.4761], ["N", 0.3333, 1.0, 0.4761], ["N", 0.1667, 0.1667, 0.4761], ["N", 0.3333, 0.5, 0.4761], ["N", 0.5, 0.8333, 0.4761], ["N", 0.5, 0.3333, 0.4761], ["N", 0.6667, 0.6667, 0.4761], ["N", 0.8333, 1.0, 0.4761], ["N", 0.6667, 0.1667, 0.4761], ["N", 0.8333, 0.5, 0.4761], ["N", 0.0, 0.8333, 0.4761], ["N", 1.0, 0.3333, 0.4761], ["Ga", 0.1667, 0.6667, 0.4342], ["Ga", 0.3333, 1.0, 0.4342], ["Ga", 0.1667, 0.1667, 0.4342], ["Ga", 0.3333, 0.5, 0.4342], ["Ga", 0.5, 0.8333, 0.4342], ["Ga", 0.5, 0.3333, 0.4342], ["Ga", 0.6667, 0.6667, 0.4342], ["Ga", 0.8333, 1.0, 0.4342], ["Ga", 0.6667, 0.1667, 0.4342], ["Ga", 0.8333, 0.5, 0.4342], ["Ga", 0.0, 0.8333, 0.4342], ["Ga", 1.0, 0.3333, 0.4342], ["N", 0.0, 0.5, 0.4205], ["N", 0.1667, 0.8333, 0.4205], ["N", 0.0, 0.0, 0.4205], ["N", 0.1667, 0.3333, 0.4205], ["N", 0.3333, 0.6667, 0.4205], ["N", 0.3333, 0.1667, 0.4205], ["N", 0.5, 0.5, 0.4205], ["N", 0.6667, 0.8333, 0.4205], ["N", 0.5, 0.0, 0.4205], ["N", 0.6667, 0.3333, 0.4205], ["N", 0.8333, 0.6667, 0.4205], ["N", 0.8333, 0.1667, 0.4205], ["Ga", 0.0, 0.5, 0.3785], ["Ga", 0.1667, 0.8333, 0.3785], ["Ga", 0.0, 0.0, 0.3785], ["Ga", 0.1667, 0.3333, 0.3785], ["Ga", 0.3333, 0.6667, 0.3785], ["Ga", 0.3333, 0.1667, 0.3785], ["Ga", 0.5, 0.5, 0.3785], ["Ga", 0.6667, 0.8333, 0.3785], ["Ga", 0.5, 0.0, 0.3785], ["Ga", 0.6667, 0.3333, 0.3785], ["Ga", 0.8333, 0.6667, 0.3785], ["Ga", 0.8333, 0.1667, 0.3785], ["N", 0.1667, 0.6667, 0.3648], ["N", 0.3333, 1.0, 0.3648], ["N", 0.1667, 0.1667, 0.3648], ["N", 0.3333, 0.5, 0.3648], ["N", 0.5, 0.8333, 0.3648], ["N", 0.5, 0.3333, 0.3648], ["N", 0.6667, 0.6667, 0.3648], ["N", 0.8333, 1.0, 0.3648], ["N", 0.6667, 0.1667, 0.3648], ["N", 0.8333, 0.5, 0.3648], ["N", 0.0, 0.8333, 0.3648], ["N", 1.0, 0.3333, 0.3648], ["H", 0.3333, 1.0, 0.343], ["H", 0.1667, 0.1667, 0.343], ["H", 0.3333, 0.5, 0.343], ["H", 0.5, 0.8333, 0.343], ["H", 0.6667, 0.6667, 0.343], ["H", 0.6667, 0.1667, 0.343], ["H", 0.8333, 0.5, 0.343], ["H", 0.0, 0.8333, 0.343], ["H", 1.0, 0.3333, 0.343], ["Ga", 0.9977, 0.4996, 0.0027], ["Ga", 0.1695, 0.8322, 0.9998], ["Ga", 0.9982, 0.0026, 0.9976], ["Ga", 0.172, 0.3313, 0.9994], ["Ga", 0.3346, 0.6662, 0.0017], ["Ga", 0.3329, 0.162, 0.9984], ["Ga", 0.5015, 0.4985, 0.9994], ["Ga", 0.664, 0.8348, 0.0003], ["Ga", 0.5015, 0.0004, 0.001], ["Ga", 0.6681, 0.3354, 0.9992], ["Ga", 0.8332, 0.6734, 0.9994], ["Ga", 0.8356, 0.172, 0.9993], ["N", 0.1678, 0.6661, 0.0146], ["N", 0.3335, 0.9996, 0.0141], ["N", 0.1669, 0.1622, 0.0132], ["N", 0.3353, 0.4985, 0.0138], ["N", 0.4993, 0.8331, 0.0147], ["N", 0.497, 0.3304, 0.0127], ["N", 0.6657, 0.6673, 0.0137], ["N", 0.8323, 0.0018, 0.0131], ["N", 0.6681, 0.1692, 0.0137], ["N", 0.8323, 0.5051, 0.0143], ["N", 0.0025, 0.8374, 0.0123], ["N", 0.0064, 0.3359, 0.0141], ["Ga", 0.1671, 0.6671, 0.056], ["Ga", 0.3333, 0.0003, 0.0555], ["Ga", 0.1667, 0.1655, 0.0549], ["Ga", 0.3334, 0.4991, 0.0555], ["Ga", 0.5003, 0.8335, 0.056], ["Ga", 0.4993, 0.3325, 0.0548], ["Ga", 0.6665, 0.6665, 0.0554], ["Ga", 0.8336, 0.0005, 0.055], ["Ga", 0.6673, 0.1674, 0.0553], ["Ga", 0.8326, 0.5008, 0.0557], ["Ga", 0.0006, 0.8343, 0.0547], ["Ga", 0.0012, 0.3333, 0.0556], ["N", 0.0, 0.5, 0.0694], ["N", 0.1667, 0.8333, 0.0694], ["N", 0.0, 0.0, 0.0694], ["N", 0.1667, 0.3333, 0.0694], ["N", 0.3333, 0.6667, 0.0694], ["N", 0.3333, 0.1667, 0.0694], ["N", 0.5, 0.5, 0.0694], ["N", 0.6667, 0.8333, 0.0694], ["N", 0.5, 0.0, 0.0694], ["N", 0.6667, 0.3333, 0.0694], ["N", 0.8333, 0.6667, 0.0694], ["N", 0.8333, 0.1667, 0.0694], ["Ga", 0.0, 0.5, 0.1113], ["Ga", 0.1667, 0.8333, 0.1113], ["Ga", 0.0, 0.0, 0.1113], ["Ga", 0.1667, 0.3333, 0.1113], ["Ga", 0.3333, 0.6667, 0.1113], ["Ga", 0.3333, 0.1667, 0.1113], ["Ga", 0.5, 0.5, 0.1113], ["Ga", 0.6667, 0.8333, 0.1113], ["Ga", 0.5, 0.0, 0.1113], ["Ga", 0.6667, 0.3333, 0.1113], ["Ga", 0.8333, 0.6667, 0.1113], ["Ga", 0.8333, 0.1667, 0.1113], ["N", 0.1667, 0.6667, 0.125], ["N", 0.3333, 1.0, 0.125], ["N", 0.1667, 0.1667, 0.125], ["N", 0.3333, 0.5, 0.125], ["N", 0.5, 0.8333, 0.125], ["N", 0.5, 0.3333, 0.125], ["N", 0.6667, 0.6667, 0.125], ["N", 0.8333, 1.0, 0.125], ["N", 0.6667, 0.1667, 0.125], ["N", 0.8333, 0.5, 0.125], ["N", 0.0, 0.8333, 0.125], ["N", 1.0, 0.3333, 0.125], ["Ga", 0.1667, 0.6667, 0.1669], ["Ga", 0.3333, 1.0, 0.1669], ["Ga", 0.1667, 0.1667, 0.1669], ["Ga", 0.3333, 0.5, 0.1669], ["Ga", 0.5, 0.8333, 0.1669], ["Ga", 0.5, 0.3333, 0.1669], ["Ga", 0.6667, 0.6667, 0.1669], ["Ga", 0.8333, 1.0, 0.1669], ["Ga", 0.6667, 0.1667, 0.1669], ["Ga", 0.8333, 0.5, 0.1669], ["Ga", 0.0, 0.8333, 0.1669], ["Ga", 1.0, 0.3333, 0.1669], ["N", 0.0, 0.5, 0.1806], ["N", 0.1667, 0.8333, 0.1806], ["N", 0.0, 0.0, 0.1806], ["N", 0.1667, 0.3333, 0.1806], ["N", 0.3333, 0.6667, 0.1806], ["N", 0.3333, 0.1667, 0.1806], ["N", 0.5, 0.5, 0.1806], ["N", 0.6667, 0.8333, 0.1806], ["N", 0.5, 0.0, 0.1806], ["N", 0.6667, 0.3333, 0.1806], ["N", 0.8333, 0.6667, 0.1806], ["N", 0.8333, 0.1667, 0.1806], ["Ga", 0.0, 0.5, 0.2226], ["Ga", 0.1667, 0.8333, 0.2226], ["Ga", 0.0, 0.0, 0.2226], ["Ga", 0.1667, 0.3333, 0.2226], ["Ga", 0.3333, 0.6667, 0.2226], ["Ga", 0.3333, 0.1667, 0.2226], ["Ga", 0.5, 0.5, 0.2226], ["Ga", 0.6667, 0.8333, 0.2226], ["Ga", 0.5, 0.0, 0.2226], ["Ga", 0.6667, 0.3333, 0.2226], ["Ga", 0.8333, 0.6667, 0.2226], ["Ga", 0.8333, 0.1667, 0.2226], ["N", 0.1667, 0.6667, 0.2363], ["N", 0.3333, 1.0, 0.2363], ["N", 0.1667, 0.1667, 0.2363], ["N", 0.3333, 0.5, 0.2363], ["N", 0.5, 0.8333, 0.2363], ["N", 0.5, 0.3333, 0.2363], ["N", 0.6667, 0.6667, 0.2363], ["N", 0.8333, 1.0, 0.2363], ["N", 0.6667, 0.1667, 0.2363], ["N", 0.8333, 0.5, 0.2363], ["N", 0.0, 0.8333, 0.2363], ["N", 1.0, 0.3333, 0.2363], ["H", 0.3333, 1.0, 0.2581], ["H", 0.1667, 0.1667, 0.2581], ["H", 0.3333, 0.5, 0.2581], ["H", 0.5, 0.8333, 0.2581], ["H", 0.6667, 0.6667, 0.2581], ["H", 0.6667, 0.1667, 0.2581], ["H", 0.8333, 0.5, 0.2581], ["H", 0.0, 0.8333, 0.2581], ["H", 1.0, 0.3333, 0.2581], ["O", 0.9553, 0.055, 0.8456], ["O", 0.4087, 0.8046, 0.8411], ["O", 0.2285, 0.9885, 0.7505], ["O", 0.8786, 0.8856, 0.7485], ["O", 0.8558, 0.2191, 0.9617], ["O", 0.2594, 0.1577, 0.8434], ["Ta", 0.8603, 0.6232, 0.8228], ["O", 0.3246, 0.5862, 0.7397], ["O", 0.0001, 0.5136, 0.6412], ["O", 0.5391, 0.0107, 0.8031], ["O", 0.8508, 0.0631, 0.9138], ["O", 0.8574, 0.4035, 0.6969], ["Ta", 0.5895, 0.8925, 0.8221], ["O", 0.2664, 0.7632, 0.6974], ["O", 0.8311, 0.6402, 0.6384], ["Sn", 0.2877, 0.3912, 0.7278], ["Ta", 0.6759, 0.2373, 0.7307], ["O", 0.4326, 0.5334, 0.691], ["Sn", 0.1654, 0.6376, 0.939], ["Sn", 0.5588, 0.4085, 0.7803], ["O", 0.7313, 0.3277, 0.6353], ["O", 0.1636, 0.8351, 0.8585], ["O", 0.1374, 0.2393, 0.9053], ["Ta", 0.4855, 0.6407, 0.9373], ["O", 0.6805, 0.9628, 0.8563], ["Sn", 0.1726, 0.6868, 0.66], ["O", 0.1885, 0.3294, 0.6413], ["O", 0.4967, 0.5095, 0.9595], ["Ta", 0.8214, 0.4937, 0.6628], ["O", 0.9848, 0.6629, 0.682], ["O", 0.1951, 0.82, 0.9611], ["O", 0.8396, 0.7593, 0.8049], ["O", 0.0832, 0.4421, 0.9197], ["Ta", 0.0382, 0.7978, 0.8886], ["O", 0.1302, 0.4275, 0.7061], ["Sn", 0.351, 0.5102, 0.805], ["O", 0.9924, 0.5316, 0.9638], ["O", 0.9305, 0.8739, 0.8999], ["Ta", 0.221, 0.7294, 0.8312], ["O", 0.7501, 0.946, 0.7981], ["O", 0.1678, 0.3206, 0.8085], ["O", 0.106, 0.2224, 0.74], ["Ta", 0.5852, 0.6984, 0.6702], ["O", 0.5633, 0.0866, 0.7515], ["Sn", 0.2613, 0.1856, 0.9246], ["O", 0.7604, 0.7399, 0.6832], ["Ta", 0.1801, 0.4506, 0.8822], ["O", 0.5954, 0.8192, 0.7495], ["O", 0.8317, 0.6958, 0.9587], ["O", 0.1691, 0.5931, 0.8647], ["Sn", 0.1664, 0.8191, 0.7258], ["O", 0.0813, 0.036, 0.7905], ["O", 0.9741, 0.9709, 0.642], ["O", 0.3102, 0.2639, 0.7002], ["Ta", 0.3998, 0.0162, 0.7796], ["O", 0.8887, 0.6667, 0.8627], ["O", 0.0272, 0.6425, 0.8128], ["Sn", 0.4164, 0.3375, 0.8566], ["O", 0.493, 0.1011, 0.9101], ["O", 0.4273, 0.2996, 0.899], ["Ta", 0.7302, 0.7924, 0.7746], ["O", 0.5747, 0.3, 0.855], ["O", 0.0737, 0.9165, 0.7054], ["O", 0.3472, 0.8525, 0.7484], ["O", 0.438, 0.1959, 0.7864], ["O", 0.4863, 0.9873, 0.9623], ["Sn", 0.3521, 0.3649, 0.6637], ["Sn", 0.829, 0.5271, 0.9419], ["O", 0.6546, 0.605, 0.7648], ["O", 0.6237, 0.3607, 0.7422], ["O", 0.6402, 0.8125, 0.6381], ["O", 0.5357, 0.7081, 0.8044], ["O", 0.3344, 0.6528, 0.9616], ["O", 0.3301, 0.1271, 0.9583], ["O", 0.0119, 0.6598, 0.916], ["Sn", 0.8546, 0.1145, 0.8727], ["O", 0.9742, 0.0154, 0.9579], ["Sn", 0.0036, 0.2285, 0.9379], ["O", 0.3201, 0.4508, 0.8566], ["Sn", 0.8138, 0.8706, 0.9333], ["O", 0.5073, 0.5281, 0.6403], ["O", 0.3856, 0.2155, 0.6418], ["Ta", 0.3563, 0.9632, 0.9345], ["O", 0.7312, 0.4583, 0.8046], ["O", 0.7355, 0.4489, 0.9056], ["O", 0.1446, 0.8339, 0.6408], ["O", 0.0189, 0.306, 0.8659], ["Sn", 0.0751, 0.038, 0.7476], ["Sn", 0.5462, 0.1991, 0.6591], ["O", 0.6341, 0.4074, 0.674], ["O", 0.8628, 0.2937, 0.7459], ["Ta", 0.6238, 0.2687, 0.8913], ["Ta", 0.1108, 0.1446, 0.8222], ["O", 0.0473, 0.622, 0.7394], ["O", 0.5332, 0.8077, 0.6926], ["O", 0.7522, 0.2197, 0.8812], ["O", 0.1824, 0.3005, 0.9605], ["O", 0.203, 0.9825, 0.9118], ["O", 0.6001, 0.1527, 0.6952], ["O", 0.642, 0.7216, 0.9129], ["O", 0.5045, 0.0276, 0.6393], ["O", 0.3127, 0.797, 0.9152], ["Ta", 0.4378, 0.7669, 0.7288], ["Ta", 0.9969, 0.4465, 0.7247], ["O", 0.3801, 0.4141, 0.7669], ["O", 0.2402, 0.6036, 0.8054], ["O", 0.3186, 0.6671, 0.6407], ["O", 0.6447, 0.8205, 0.9609], ["O", 0.6767, 0.3667, 0.9612], ["Sn", 0.9644, 0.831, 0.6686], ["O", 0.2673, 0.8855, 0.8045], ["O", 0.3503, 0.5493, 0.9097], ["O", 0.4814, 0.4414, 0.8184]]}, "structure_after_r2scan": {"lattice_angstrom": [[9.567, 5.524, 0.0], [-9.567, 5.524, 0.0], [0.0, 0.0, 46.676]], "sites_fractional": [["Ga", 0.0012, 0.5022, 0.6005], ["Ga", 0.166, 0.8386, 0.6014], ["Ga", 0.0025, 0.9992, 0.604], ["Ga", 0.1744, 0.3387, 0.6037], ["Ga", 0.3352, 0.6698, 0.601], ["Ga", 0.3382, 0.1755, 0.6032], ["Ga", 0.5064, 0.5109, 0.6018], ["Ga", 0.6663, 0.8377, 0.5993], ["Ga", 0.4978, 0.0025, 0.6019], ["Ga", 0.6743, 0.3359, 0.5977], ["Ga", 0.8351, 0.6681, 0.5995], ["Ga", 0.835, 0.169, 0.5947], ["N", 0.1669, 0.6705, 0.5874], ["N", 0.3318, 0.0062, 0.588], ["N", 0.1684, 0.1686, 0.5893], ["N", 0.3371, 0.5038, 0.5873], ["N", 0.4993, 0.8384, 0.5869], ["N", 0.5064, 0.3409, 0.5881], ["N", 0.6709, 0.6724, 0.5867], ["N", 0.8387, 0.0035, 0.5876], ["N", 0.6672, 0.1654, 0.5857], ["N", 0.8377, 0.5031, 0.5857], ["N", 0.0, 0.8356, 0.5871], ["N", 0.0049, 0.336, 0.5882], ["Ga", 0.1672, 0.668, 0.5457], ["Ga", 0.3327, 0.001, 0.5461], ["Ga", 0.167, 0.1667, 0.5469], ["Ga", 0.3339, 0.5005, 0.5459], ["Ga", 0.4991, 0.8339, 0.5455], ["Ga", 0.4997, 0.3343, 0.5459], ["Ga", 0.6667, 0.6665, 0.5452], ["Ga", 0.8348, 0.999, 0.5452], ["Ga", 0.665, 0.1655, 0.5442], ["Ga", 0.8345, 0.5011, 0.5446], ["Ga", 0.0005, 0.834, 0.5456], ["Ga", 0.003, 0.3354, 0.5453], ["N", 0.0, 0.5, 0.5318], ["N", 0.1667, 0.8333, 0.5318], ["N", 0.0, 0.0, 0.5318], ["N", 0.1667, 0.3333, 0.5318], ["N", 0.3333, 0.6667, 0.5318], ["N", 0.3333, 0.1667, 0.5318], ["N", 0.5, 0.5, 0.5318], ["N", 0.6667, 0.8333, 0.5318], ["N", 0.5, 0.0, 0.5318], ["N", 0.6667, 0.3333, 0.5318], ["N", 0.8333, 0.6667, 0.5318], ["N", 0.8333, 0.1667, 0.5318], ["Ga", 0.0, 0.5, 0.4898], ["Ga", 0.1667, 0.8333, 0.4898], ["Ga", 0.0, 0.0, 0.4898], ["Ga", 0.1667, 0.3333, 0.4898], ["Ga", 0.3333, 0.6667, 0.4898], ["Ga", 0.3333, 0.1667, 0.4898], ["Ga", 0.5, 0.5, 0.4898], ["Ga", 0.6667, 0.8333, 0.4898], ["Ga", 0.5, 0.0, 0.4898], ["Ga", 0.6667, 0.3333, 0.4898], ["Ga", 0.8333, 0.6667, 0.4898], ["Ga", 0.8333, 0.1667, 0.4898], ["N", 0.1667, 0.6667, 0.4761], ["N", 0.3333, 1.0, 0.4761], ["N", 0.1667, 0.1667, 0.4761], ["N", 0.3333, 0.5, 0.4761], ["N", 0.5, 0.8333, 0.4761], ["N", 0.5, 0.3333, 0.4761], ["N", 0.6667, 0.6667, 0.4761], ["N", 0.8333, 1.0, 0.4761], ["N", 0.6667, 0.1667, 0.4761], ["N", 0.8333, 0.5, 0.4761], ["N", 0.0, 0.8333, 0.4761], ["N", 1.0, 0.3333, 0.4761], ["Ga", 0.1667, 0.6667, 0.4342], ["Ga", 0.3333, 1.0, 0.4342], ["Ga", 0.1667, 0.1667, 0.4342], ["Ga", 0.3333, 0.5, 0.4342], ["Ga", 0.5, 0.8333, 0.4342], ["Ga", 0.5, 0.3333, 0.4342], ["Ga", 0.6667, 0.6667, 0.4342], ["Ga", 0.8333, 1.0, 0.4342], ["Ga", 0.6667, 0.1667, 0.4342], ["Ga", 0.8333, 0.5, 0.4342], ["Ga", 0.0, 0.8333, 0.4342], ["Ga", 1.0, 0.3333, 0.4342], ["N", 0.0, 0.5, 0.4205], ["N", 0.1667, 0.8333, 0.4205], ["N", 0.0, 0.0, 0.4205], ["N", 0.1667, 0.3333, 0.4205], ["N", 0.3333, 0.6667, 0.4205], ["N", 0.3333, 0.1667, 0.4205], ["N", 0.5, 0.5, 0.4205], ["N", 0.6667, 0.8333, 0.4205], ["N", 0.5, 0.0, 0.4205], ["N", 0.6667, 0.3333, 0.4205], ["N", 0.8333, 0.6667, 0.4205], ["N", 0.8333, 0.1667, 0.4205], ["Ga", 0.0, 0.5, 0.3785], ["Ga", 0.1667, 0.8333, 0.3785], ["Ga", 0.0, 0.0, 0.3785], ["Ga", 0.1667, 0.3333, 0.3785], ["Ga", 0.3333, 0.6667, 0.3785], ["Ga", 0.3333, 0.1667, 0.3785], ["Ga", 0.5, 0.5, 0.3785], ["Ga", 0.6667, 0.8333, 0.3785], ["Ga", 0.5, 0.0, 0.3785], ["Ga", 0.6667, 0.3333, 0.3785], ["Ga", 0.8333, 0.6667, 0.3785], ["Ga", 0.8333, 0.1667, 0.3785], ["N", 0.1667, 0.6667, 0.3648], ["N", 0.3333, 1.0, 0.3648], ["N", 0.1667, 0.1667, 0.3648], ["N", 0.3333, 0.5, 0.3648], ["N", 0.5, 0.8333, 0.3648], ["N", 0.5, 0.3333, 0.3648], ["N", 0.6667, 0.6667, 0.3648], ["N", 0.8333, 1.0, 0.3648], ["N", 0.6667, 0.1667, 0.3648], ["N", 0.8333, 0.5, 0.3648], ["N", 0.0, 0.8333, 0.3648], ["N", 1.0, 0.3333, 0.3648], ["H", 0.3333, 1.0, 0.343], ["H", 0.1667, 0.1667, 0.343], ["H", 0.3333, 0.5, 0.343], ["H", 0.5, 0.8333, 0.343], ["H", 0.6667, 0.6667, 0.343], ["H", 0.6667, 0.1667, 0.343], ["H", 0.8333, 0.5, 0.343], ["H", 0.0, 0.8333, 0.343], ["H", 1.0, 0.3333, 0.343], ["Ga", 0.995, 0.4956, 0.0033], ["Ga", 0.1666, 0.8276, 0.0001], ["Ga", 0.995, 0.998, 0.9979], ["Ga", 0.1686, 0.3263, 0.9996], ["Ga", 0.3314, 0.6616, 0.0019], ["Ga", 0.3295, 0.157, 0.9991], ["Ga", 0.4983, 0.4943, 0.9999], ["Ga", 0.6606, 0.8299, 0.0], ["Ga", 0.4985, 0.9966, 0.0012], ["Ga", 0.6643, 0.3318, 0.0], ["Ga", 0.8304, 0.6679, 0.9992], ["Ga", 0.8317, 0.1676, 0.9997], ["N", 0.1653, 0.6619, 0.0148], ["N", 0.3306, 0.9948, 0.0144], ["N", 0.1638, 0.1577, 0.0135], ["N", 0.3321, 0.4942, 0.014], ["N", 0.4966, 0.829, 0.0146], ["N", 0.4935, 0.3264, 0.0132], ["N", 0.6637, 0.6634, 0.0135], ["N", 0.8291, 0.9973, 0.0131], ["N", 0.6649, 0.1656, 0.0138], ["N", 0.8299, 0.5015, 0.0145], ["N", 0.9995, 0.8328, 0.0121], ["N", 0.0033, 0.3316, 0.014], ["Ga", 0.167, 0.6667, 0.0561], ["Ga", 0.3329, 0.9998, 0.0556], ["Ga", 0.1663, 0.165, 0.0551], ["Ga", 0.333, 0.4987, 0.0556], ["Ga", 0.5, 0.8331, 0.0559], ["Ga", 0.4987, 0.3321, 0.0551], ["Ga", 0.6663, 0.6662, 0.0553], ["Ga", 0.833, 0.9998, 0.055], ["Ga", 0.6668, 0.1668, 0.0554], ["Ga", 0.8323, 0.5007, 0.0559], ["Ga", 1.0, 0.8337, 0.0547], ["Ga", 0.001, 0.3328, 0.0556], ["N", 0.0, 0.5, 0.0694], ["N", 0.1667, 0.8333, 0.0694], ["N", 0.0, 0.0, 0.0694], ["N", 0.1667, 0.3333, 0.0694], ["N", 0.3333, 0.6667, 0.0694], ["N", 0.3333, 0.1667, 0.0694], ["N", 0.5, 0.5, 0.0694], ["N", 0.6667, 0.8333, 0.0694], ["N", 0.5, 0.0, 0.0694], ["N", 0.6667, 0.3333, 0.0694], ["N", 0.8333, 0.6667, 0.0694], ["N", 0.8333, 0.1667, 0.0694], ["Ga", 0.0, 0.5, 0.1113], ["Ga", 0.1667, 0.8333, 0.1113], ["Ga", 0.0, 0.0, 0.1113], ["Ga", 0.1667, 0.3333, 0.1113], ["Ga", 0.3333, 0.6667, 0.1113], ["Ga", 0.3333, 0.1667, 0.1113], ["Ga", 0.5, 0.5, 0.1113], ["Ga", 0.6667, 0.8333, 0.1113], ["Ga", 0.5, 0.0, 0.1113], ["Ga", 0.6667, 0.3333, 0.1113], ["Ga", 0.8333, 0.6667, 0.1113], ["Ga", 0.8333, 0.1667, 0.1113], ["N", 0.1667, 0.6667, 0.125], ["N", 0.3333, 1.0, 0.125], ["N", 0.1667, 0.1667, 0.125], ["N", 0.3333, 0.5, 0.125], ["N", 0.5, 0.8333, 0.125], ["N", 0.5, 0.3333, 0.125], ["N", 0.6667, 0.6667, 0.125], ["N", 0.8333, 1.0, 0.125], ["N", 0.6667, 0.1667, 0.125], ["N", 0.8333, 0.5, 0.125], ["N", 0.0, 0.8333, 0.125], ["N", 1.0, 0.3333, 0.125], ["Ga", 0.1667, 0.6667, 0.1669], ["Ga", 0.3333, 1.0, 0.1669], ["Ga", 0.1667, 0.1667, 0.1669], ["Ga", 0.3333, 0.5, 0.1669], ["Ga", 0.5, 0.8333, 0.1669], ["Ga", 0.5, 0.3333, 0.1669], ["Ga", 0.6667, 0.6667, 0.1669], ["Ga", 0.8333, 1.0, 0.1669], ["Ga", 0.6667, 0.1667, 0.1669], ["Ga", 0.8333, 0.5, 0.1669], ["Ga", 0.0, 0.8333, 0.1669], ["Ga", 1.0, 0.3333, 0.1669], ["N", 0.0, 0.5, 0.1806], ["N", 0.1667, 0.8333, 0.1806], ["N", 0.0, 0.0, 0.1806], ["N", 0.1667, 0.3333, 0.1806], ["N", 0.3333, 0.6667, 0.1806], ["N", 0.3333, 0.1667, 0.1806], ["N", 0.5, 0.5, 0.1806], ["N", 0.6667, 0.8333, 0.1806], ["N", 0.5, 0.0, 0.1806], ["N", 0.6667, 0.3333, 0.1806], ["N", 0.8333, 0.6667, 0.1806], ["N", 0.8333, 0.1667, 0.1806], ["Ga", 0.0, 0.5, 0.2226], ["Ga", 0.1667, 0.8333, 0.2226], ["Ga", 0.0, 0.0, 0.2226], ["Ga", 0.1667, 0.3333, 0.2226], ["Ga", 0.3333, 0.6667, 0.2226], ["Ga", 0.3333, 0.1667, 0.2226], ["Ga", 0.5, 0.5, 0.2226], ["Ga", 0.6667, 0.8333, 0.2226], ["Ga", 0.5, 0.0, 0.2226], ["Ga", 0.6667, 0.3333, 0.2226], ["Ga", 0.8333, 0.6667, 0.2226], ["Ga", 0.8333, 0.1667, 0.2226], ["N", 0.1667, 0.6667, 0.2363], ["N", 0.3333, 1.0, 0.2363], ["N", 0.1667, 0.1667, 0.2363], ["N", 0.3333, 0.5, 0.2363], ["N", 0.5, 0.8333, 0.2363], ["N", 0.5, 0.3333, 0.2363], ["N", 0.6667, 0.6667, 0.2363], ["N", 0.8333, 1.0, 0.2363], ["N", 0.6667, 0.1667, 0.2363], ["N", 0.8333, 0.5, 0.2363], ["N", 0.0, 0.8333, 0.2363], ["N", 1.0, 0.3333, 0.2363], ["H", 0.3333, 1.0, 0.2581], ["H", 0.1667, 0.1667, 0.2581], ["H", 0.3333, 0.5, 0.2581], ["H", 0.5, 0.8333, 0.2581], ["H", 0.6667, 0.6667, 0.2581], ["H", 0.6667, 0.1667, 0.2581], ["H", 0.8333, 0.5, 0.2581], ["H", 0.0, 0.8333, 0.2581], ["H", 1.0, 0.3333, 0.2581], ["O", 0.942, 0.0269, 0.8454], ["O", 0.3935, 0.7802, 0.8428], ["O", 0.2295, 0.9579, 0.7511], ["O", 0.8666, 0.8351, 0.7497], ["O", 0.8463, 0.2051, 0.9618], ["O", 0.2419, 0.1286, 0.8454], ["Ta", 0.8419, 0.591, 0.8252], ["O", 0.3038, 0.5466, 0.7414], ["O", 0.995, 0.5032, 0.6404], ["O", 0.5313, 0.9779, 0.8048], ["O", 0.8337, 0.0411, 0.9144], ["O", 0.8412, 0.3836, 0.6955], ["Ta", 0.5725, 0.85, 0.8238], ["O", 0.2568, 0.724, 0.6962], ["O", 0.8348, 0.6422, 0.6388], ["Sn", 0.2527, 0.3488, 0.7333], ["Ta", 0.6612, 0.2147, 0.7308], ["O", 0.4359, 0.582, 0.6906], ["Sn", 0.1567, 0.6219, 0.9391], ["Sn", 0.5398, 0.3703, 0.7838], ["O", 0.7206, 0.3253, 0.6361], ["O", 0.1516, 0.8153, 0.8583], ["O", 0.1236, 0.2161, 0.9061], ["Ta", 0.4733, 0.6236, 0.9368], ["O", 0.6716, 0.909, 0.8576], ["Sn", 0.166, 0.6713, 0.6584], ["O", 0.191, 0.3522, 0.6422], ["O", 0.4854, 0.4966, 0.96], ["Ta", 0.8146, 0.488, 0.6631], ["O", 0.9819, 0.6492, 0.6818], ["O", 0.1877, 0.8057, 0.9616], ["O", 0.818, 0.7253, 0.8074], ["O", 0.0729, 0.4245, 0.9209], ["Ta", 0.0277, 0.7814, 0.8884], ["O", 0.1054, 0.3845, 0.7086], ["Sn", 0.3288, 0.4725, 0.8078], ["O", 0.9855, 0.52, 0.9642], ["O", 0.9225, 0.861, 0.8997], ["Ta", 0.2054, 0.7015, 0.8318], ["O", 0.7276, 0.9072, 0.7969], ["O", 0.1445, 0.283, 0.809], ["O", 0.0849, 0.1655, 0.7391], ["Ta", 0.6044, 0.7321, 0.6699], ["O", 0.5642, 0.0613, 0.752], ["Sn", 0.2511, 0.1696, 0.926], ["O", 0.774, 0.7561, 0.6829], ["Ta", 0.1608, 0.425, 0.8831], ["O", 0.578, 0.7627, 0.7479], ["O", 0.8259, 0.6836, 0.9582], ["O", 0.1507, 0.5688, 0.8661], ["Sn", 0.175, 0.7941, 0.7257], ["O", 0.0721, 0.9953, 0.7912], ["O", 0.992, 0.9753, 0.6426], ["O", 0.3296, 0.2954, 0.7006], ["Ta", 0.3998, 0.983, 0.7799], ["O", 0.874, 0.6428, 0.8648], ["O", 0.0097, 0.6152, 0.8146], ["Sn", 0.3964, 0.3092, 0.8588], ["O", 0.4844, 0.0818, 0.9103], ["O", 0.4172, 0.285, 0.9009], ["Ta", 0.7145, 0.7533, 0.7753], ["O", 0.5576, 0.278, 0.8559], ["O", 0.0805, 0.896, 0.7061], ["O", 0.3541, 0.8192, 0.7459], ["O", 0.4281, 0.1576, 0.7885], ["O", 0.4782, 0.9772, 0.9628], ["Sn", 0.3559, 0.3982, 0.6652], ["Sn", 0.8222, 0.5121, 0.9416], ["O", 0.6345, 0.5632, 0.7677], ["O", 0.6055, 0.3287, 0.7452], ["O", 0.6572, 0.843, 0.6376], ["O", 0.5138, 0.6679, 0.8069], ["O", 0.3259, 0.639, 0.9618], ["O", 0.3204, 0.112, 0.9595], ["O", 0.0044, 0.6467, 0.9163], ["Sn", 0.8382, 0.0792, 0.8725], ["O", 0.9656, 0.0024, 0.958], ["Sn", 0.9909, 0.2063, 0.9385], ["O", 0.2988, 0.4222, 0.8568], ["Sn", 0.8046, 0.8517, 0.9335], ["O", 0.5145, 0.5476, 0.6411], ["O", 0.3799, 0.2329, 0.6426], ["Ta", 0.3458, 0.9466, 0.9351], ["O", 0.7131, 0.4237, 0.808], ["O", 0.7425, 0.4123, 0.9058], ["O", 0.1441, 0.8262, 0.6414], ["O", 0.997, 0.2773, 0.8687], ["Sn", 0.0619, 0.9866, 0.7488], ["Sn", 0.531, 0.2048, 0.6601], ["O", 0.6304, 0.4146, 0.6749], ["O", 0.8523, 0.2837, 0.7462], ["Ta", 0.6162, 0.2399, 0.89], ["Ta", 0.0969, 0.1089, 0.8221], ["O", 0.0398, 0.6043, 0.7397], ["O", 0.5634, 0.8406, 0.694], ["O", 0.7231, 0.1727, 0.8754], ["O", 0.1713, 0.2852, 0.9609], ["O", 0.1949, 0.9676, 0.9127], ["O", 0.5623, 0.1412, 0.6963], ["O", 0.633, 0.701, 0.9133], ["O", 0.4921, 0.0363, 0.6393], ["O", 0.3052, 0.7802, 0.9158], ["Ta", 0.43, 0.7192, 0.7248], ["Ta", 0.9812, 0.4284, 0.7237], ["O", 0.3558, 0.3711, 0.7704], ["O", 0.2209, 0.5685, 0.808], ["O", 0.3251, 0.6756, 0.6397], ["O", 0.6369, 0.8065, 0.9607], ["O", 0.6683, 0.3612, 0.9621], ["Sn", 0.9731, 0.8271, 0.6682], ["O", 0.2583, 0.8479, 0.8029], ["O", 0.337, 0.5257, 0.9097], ["O", 0.4622, 0.4069, 0.8207]]}, "definitions": "The barrier for holes is the channel's valence edge less the insulator's, and that for electrons is the insulator's conduction edge less the channel's. By our own rule, the glass's valence edge passes over one filled level for every 20 anions, which in oxides usually puts it 0.2 to 0.7 eV under the highest, and with nitrogen can put it further. Its conduction edge passes over up to as many empty levels that are spread over fewer than ten atoms.", "run_times": ["r²SCAN and HSE06 on the channel's crystal (4 atoms): 11 s on 16 vCPUs (Intel Xeon).", "melt, quench and vibrations of the glass with PET-MAD, 6 runs (104 atoms): 1,680 to 3,561 s each on 4 vCPUs (AMD EPYC).", "r²SCAN relaxation of the glass in the DFT code, 6 runs (104 atoms): 320 to 1,345 s each on 16 vCPUs (Intel Xeon).", "levels of the glass in the DFT code, once with HSE06 and twice with dielectric-dependent PBE0, 6 runs (104 atoms): 347 to 1,735 s each on 16 vCPUs (Intel Xeon).", "melt and quench of the insulator on the channel with PET-MAD, 10 runs (281 atoms): 1,075 to 1,643 s each on 16 vCPUs (AMD EPYC).", "r²SCAN relaxation of the stack in the DFT code, 10 runs (371 atoms): 473 to 1,008 s each on 16 vCPUs (Intel Xeon)."]}